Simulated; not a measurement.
{"formula": "CoMn3O8", "space_group": "P6_3mc", "property": "lattice thermal conductivity", "of": {"temperature_K": 300}, "method": {"name": "the phonons' Boltzmann equation with three-phonon, four-phonon and isotope scattering but none by spins, and wave-like tunnelling between branches, on forces from r²SCAN+U", "program": "The DFT code, phono3py 4.13 and FourPhonon 1.3, with our own scripts for the force constants", "known_error": "In our test of r²SCAN near 300 K on 44 crystals that are bonded in three dimensions, it lay typically 13% above single crystals' measured values and 50% above polycrystals', and one in ten was off by a factor of 2. None of those was a metal or a magnet, or held hydrogen."}, "notes": ["The conductivity is a mean over directions, for the perfect lattice as it is at 0 K, whether or not that survives to this temperature.", "The force constants were fitted to the forces in 56 randomly displaced supercells, with Born charges found by perturbation theory with PBEsol+U, on the crystal as relaxed in that, with a U of 3.32 eV on Co and 3.9 eV on Mn.", "The forces are those of the ferrimagnetic state that was calculated, at 0 K. Heat that the spins carry is left out, and so is their scattering of phonons. That scattering would lower the lattice's part, above all where the spins are disordered. In our test at 300 K, MnF₂, MnO and MnTe, and NiO and Fe₂O₃ with a U, came out at 0.7 to 1.4 times their measured conductivities, but Cr₂O₃ at 3.4 times.", "The strongest bonds set the cubic forces' share, which says little of a loosely held atom.", "The carriers' medians are weighted by the heat that each mode carries, and that of the free path needn't be the product of the other two. These medians follow whichever modes still carry the heat, so more scattering can raise them.", "Branches are counted from the lowest at each wavevector.", "The phonons' mesh has 245 wavevectors, and a listed mode's share of the heat is that of all its equivalent wavevectors together. The modes nearest Γ also stand for the longer waves that the mesh misses, so their shares, and those of the lowest frequencies, depend on the mesh.", "Tunnelling between branches is in the conductivity, and is left out of the shares of the heat and of the medians.", "The grains' walls are taken to scatter every phonon. The values by axis within one grain include tunnelling.", "The crystal is taken as perfectly ordered, and any mixing of its elements on one kind of site, as in a solid solution, would usually lower the conductivity, and greatly if their masses differ widely.", "An element's sites are numbered in the order in which the structure lists them.", "The heat capacity and the diffusivity too are the vibrations' alone.", "Wavevectors q are in the reciprocal axes of the conventional cell.", "The remaining notes are on the crystal's structure and ground state.", "In our tests on oxides, the gap in r²SCAN with a U missed measured ones by 0.5 eV on average, and was about as often too wide as too narrow.", "r²SCAN+U can choose the wrong magnetic order, or give one to a crystal that really has none."], "caution": "The crystal's structure or ground state is in some doubt; see the notes after the results.", "structure": {"cell": {"a": 5.66, "c": 8.519}, "sites": [["Co", "2b", "1/3", "2/3", 0], ["Mn", "6c", 0.1676, 0.8324, 0.2766], ["O", "2a", 0, 0, 0.1683], ["O", "2b", "1/3", "2/3", 0.3886], ["O", "6c", 0.169, 0.831, 0.8862], ["O", "6c", 0.4781, 0.5219, 0.1435]], "relaxed_in": "r²SCAN+U (U = 2.3 eV on Co and 1.7 eV on Mn)", "starting_structure": "a calculated one from the Materials Project"}, "values": {"conductivity_W_per_m_K": 32, "conductivity_by_axis_W_per_m_K": {"a": 33, "b": 33, "c": 30}, "isotopically_pure_conductivity_W_per_m_K": 32, "conductivity_in_100_nm_grains_W_per_m_K": 15, "conductivity_by_axis_within_one_100_nm_grain_W_per_m_K": {"a": 15, "b": 15, "c": 14}, "frequency_below_which_heat_is_carried_in_100_nm_grains_cm-1": {"50%": 124, "90%": 265}, "percent_of_heat_by_the_lowest_three_branches_in_100_nm_grains": 57, "lattice_thermal_diffusivity_mm2_per_s": 11, "isochoric_heat_capacity_MJ_per_m3_K": 2.88, "heat_carriers": {"median_free_path_nm": 110, "median_speed_km_per_s": 4.1, "median_lifetime_ps": 27, "percent_of_heat_capacity_that_carries_half_the_heat": 1.1}, "frequency_below_which_heat_is_carried_cm-1": {"50%": 91, "90%": 188}, "percent_of_heat_by_frequency_cm-1": {"0 to 50": 11, "50 to 100": 43, "100 to 150": 29, "150 to 200": 8, "200 to 250": 3, "250 to 300": 2, "over 300": 4}, "percent_of_heat_by_branch": {"1": 25, "2": 23, "3": 26, "4": 6, "5": 8, "6": 2, "7 to 72": 10}, "modes_that_carry_the_most_heat": [{"branch": 3, "at": "q = (1/7, 0, 0)", "equivalent_wavevectors": 6, "frequency_cm-1": 76, "speed_km_per_s": 7.6, "lifetime_ps": 53, "percent_of_heat": 7.8}, {"branch": 3, "at": "q = (1/7, 0, 1/5)", "equivalent_wavevectors": 12, "frequency_cm-1": 92, "speed_km_per_s": 7.2, "lifetime_ps": 29, "percent_of_heat": 6.2}, {"branch": 1, "at": "q = (1/7, 0, 1/5)", "equivalent_wavevectors": 12, "frequency_cm-1": 51, "speed_km_per_s": 4.0, "lifetime_ps": 81, "percent_of_heat": 5.3}, {"branch": 2, "at": "q = (1/7, 0, 1/5)", "equivalent_wavevectors": 12, "frequency_cm-1": 55, "speed_km_per_s": 4.4, "lifetime_ps": 52, "percent_of_heat": 4.2}, {"branch": 2, "at": "q = (1/7, 0, 0)", "equivalent_wavevectors": 6, "frequency_cm-1": 44, "speed_km_per_s": 4.4, "lifetime_ps": 81, "percent_of_heat": 4.1}, {"branch": 1, "at": "q = (1/7, 0, 0)", "equivalent_wavevectors": 6, "frequency_cm-1": 39, "speed_km_per_s": 4.1, "lifetime_ps": 82, "percent_of_heat": 3.6}, {"branch": 3, "at": "q = (0, 0, 1/5)", "equivalent_wavevectors": 2, "frequency_cm-1": 53, "speed_km_per_s": 6.7, "lifetime_ps": 76, "percent_of_heat": 2.5}, {"branch": 1, "at": "q = (1/7, 0, 2/5)", "equivalent_wavevectors": 12, "frequency_cm-1": 77, "speed_km_per_s": 4.2, "lifetime_ps": 40, "percent_of_heat": 2.3}], "heat_capacity_weighted_anharmonic_linewidth_percent_of_frequency": 0.48, "cubic_forces_at_classical_thermal_displacements_percent_of_harmonic": 12, "four_phonon_percent_of_heat_carrying_phonons_scattering": 2, "tunnelling_percent_of_conductivity": 1}, "ground_state": {"method": "r²SCAN+U", "program": "dft", "energy_above_hull_meV_per_atom": 92, "magnetic_order": "ferrimagnetic"}, "notes_on_the_results": {"notes": ["The conductivity would be 2% higher without four-phonon scattering, and 1% lower in the relaxation-time approximation.", "Our own correction for the longest sound waves, which phono3py's mesh samples poorly, gives 16% of the conductivity.", "By the fitted force constants, the lowest optical mode at Γ is 127 cm⁻¹, moving the atoms mostly perpendicular to c, with 63% of its kinetic energy on Mn and 36% on O (15% on O3); and the lowest mode of the waves that double the cell, at A, is 79 cm⁻¹, moving the atoms mostly perpendicular to c, with 51% of its kinetic energy on Mn, 36% on O (14% on O3 and 12% on O4) and 13% on Co. A mode can be low because its atoms are heavy, so these shares needn't show which atom is held most loosely.", "A separate calculation of its harmonic spectrum, by frozen waves, found no imaginary mode at its own wavevectors.", "The remaining notes are on the crystal's structure and ground state.", "The gap depends on the magnetic order: on the k-points of the final runs in r²SCAN+U, an order with opposed spins at +2.1 meV per Co or Mn atom has a gap about 0.4 eV wider than the given order's."]}, "run_times": {"this_property": ["Drawing of randomly displaced supercells: 2 s on 4 vCPUs (AMD EPYC).", "r²SCAN+U single point, 62 runs (spin-polarised): from 38 s (72 atoms, 12 k-points) to 4.7 min (96 atoms, 2×2×2 k-mesh) on 16 vCPUs, summing to 2.1 h.", "PBEsol+U single point, 11 runs (24 atoms, spin-polarised): from 16 s (48 k-points, light settings) to 91 s (48 k-points) on 4 vCPUs (Intel Xeon), summing to 8.8 min.", "PBEsol+U search for the lowest filling of the orbitals, 2 runs (24 atoms, 18 k-points, spin-polarised, light settings): 24 s to 2.0 min each on 4 vCPUs (Intel Xeon).", "PBEsol+U relaxation (24 atoms, 100 k-points, spin-polarised, 5 steps): 17 s on 16 vCPUs (Intel Xeon).", "PBEsol+U single point with band energies, 3 runs (24 atoms, 245 k-points, spin-polarised): from 19 s (bands at 76 k-points) to 33 s (bands at 44 k-points) on 16 vCPUs, summing to 75 s.", "PBEsol+U DFPT permittivity and Born charges with their ground state (24 atoms, 245 k-points, further k-points of its own for the field's response, spin-polarised): 2.3 min on 16 vCPUs (Intel Xeon).", "phono3py and FourPhonon, phonon Boltzmann transport with three-phonon scattering and randomly sampled four-phonon processes, after a fit of force constants to given forces (24 atoms, 245 three-phonon q-points): 6.7 min on 16 vCPUs (AMD EPYC).", "Together these used 38 vCPU-hours."]}}